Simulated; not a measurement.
{"formula": "AuInGa2", "space_group": "P2_1/m", "property": "relaxed structure and formation energy", "method": {"name": "r²SCAN", "program": "our DFT code", "known_error": "On alloys and other crystals with few anions or none in our tests, it missed measured formation enthalpies by 0.05 eV per atom and volumes by 1.5% on average. Its competing phases and elements may have used any of our builds. Put on one zero, their energies agreed within 0.13 meV per atom in nine of ten, but about one magnetic run in fifty ended in another state."}, "notes": ["The values with spin–orbit coupling rest on a further run, with no atom moved. All the others leave it out. In our tests on six compounds, our DFT code and VASP differed by 0.01 eV per atom on average in the coupling's effect on the formation energy.", "The hull is built from a list of measured and predicted phases of these elements, in the same method. Most of those were relaxed by a learned potential and then loosely by DFT, which in a few left the potential's cell as it was.", "In our tests the cohesive energies of 22 transition metals missed by 0.4 eV per atom on average, and a compound carries its elements' errors in proportion.", "The states at the Fermi level are averaged over about 0.1 eV.", "The formation energy is relative to fcc Au, tetragonal In and α-Ga.", "Our list of phases has no other structure of this formula, so none was compared."], "values": {"formation_energy_eV_per_atom": -0.093, "energy_above_hull_meV_per_atom": 109, "cohesive_energy_eV_per_atom": 2.97, "band_gap_eV": 0.0, "states_at_fermi_level_per_eV_per_atom": 0.32, "unenhanced_sommerfeld_coefficient_mJ_per_K2_per_mol_of_atoms": 0.74, "density_g_per_cm3": 9.42, "volume_Å3_per_atom": 19.9, "magnetic_order": "none", "formation_energy_with_spin_orbit_eV_per_atom": -0.105, "band_gap_with_spin_orbit_eV": 0.0, "states_at_fermi_level_with_spin_orbit_per_eV_per_atom": 0.31, "dimensions_of_bonding": 3, "is_polar": false, "nearest_neighbours_Å": {"Au–Ga": 2.65, "Au–In": 2.8}, "neighbours": {"Au": "6 Ga (2 at 2.65, 2 at 2.66 and 2 at 3.08 Å) and 3 In (1 at 2.80, 1 at 2.85 and 1 at 2.97 Å)", "In": "3 Au (1 at 2.80, 1 at 2.85 and 1 at 2.97 Å) and 6 Ga (2 at 2.87, 2 at 3.17 and 2 at 3.28 Å)", "Ga": "3 Au (1 at 2.65, 1 at 2.66 and 1 at 3.08 Å), 3 Ga (1 at 2.70, 1 at 2.85 and 1 at 3.28 Å) and 3 In (1 at 2.87, 1 at 3.17 and 1 at 3.28 Å)"}, "lowest_mixture_of_other_formulas": [{"formula": "AuGa2", "space_group": "Fm-3m", "share_of_atoms": 0.375, "formation_energy_eV_per_atom": -0.225, "structure_is_from": "the Materials Project"}, {"formula": "AuIn2", "space_group": "Fm-3m", "share_of_atoms": 0.375, "formation_energy_eV_per_atom": -0.312, "structure_is_from": "the Materials Project"}, {"formula": "Ga", "share_of_atoms": 0.25}], "energy_above_that_mixture_meV_per_atom": 109}, "structure": {"cell": {"a": 4.099, "b": 8.191, "c": 4.859, "beta": 102.7}, "sites": [["Au", "2e", 0.2757, 0.25, 0.4746], ["In", "2e", 0.9153, 0.25, 0.9024], ["Ga", "4f", 0.3494, 0.5371, 0.731]], "relaxed_in": "r²SCAN", "before_relaxation": {"source": "a calculated one from the Alexandria database", "space_group": "P2_1/m", "cell": {"a": 4.206, "b": 7.753, "c": 5.424, "beta": 110.59}, "sites": [["Au", "2e", 0.2281, 0.25, 0.4246], ["In", "2e", 0.9206, 0.25, 0.8565], ["Ga", "4f", 0.3569, 0.5442, 0.735]]}}, "notes_on_the_results": {"notes": ["DFT reaches this structure both by itself and after a learned potential has taken the relaxation's first steps. No distortion of lower symmetry was looked for, except any that an order of spins or orbitals brings, so the crystal may be unstable against one.", "No moments survive from a start with parallel spins."]}, "run_times": {"relaxation_and_ground_state": ["The learned potential PET-MAD, first guess at the structure, which DFT may not use (8 atoms): 13 s on 4 vCPUs (AMD EPYC).", "Our DFT code, r²SCAN single point, 6 runs (8 atoms): from 10 s (60 k-points, spin-polarised) to 24 s (210 k-points, spin-polarised, light settings) on 4 vCPUs, summing to 84 s.", "Our DFT code, r²SCAN single point, 2 runs (8 atoms, 560 k-points): 11 to 12 s each on 16 vCPUs (AMD EPYC).", "Our DFT code, r²SCAN relaxation, 4 runs (8 atoms): from 23 s (252 k-points, 11 steps) to 37 s (560 k-points, 10 steps) on 16 vCPUs (AMD EPYC), summing to 1.9 min.", "Our DFT code, r²SCAN relaxation, 2 runs (8 atoms): 24 s (108 k-points, 8 steps) and 27 s (90 k-points, 12 steps) on 4 vCPUs (AMD EPYC).", "Our DFT code, r²SCAN single point with band energies (8 atoms, 280 k-points, bands at 435 k-points): 12 s on 16 vCPUs (AMD EPYC).", "Our DFT code, r²SCAN single point with density of states (8 atoms, 126 k-points, 1,008-point k-mesh for the density of states): 9 s on 16 vCPUs (AMD EPYC).", "Our DFT code, r²SCAN+SOC single point with density of states (8 atoms, 126 k-points, 1,008-point k-mesh for the density of states): 31 s on 16 vCPUs (AMD EPYC).", "Together these used 61 vCPU-minutes."]}}